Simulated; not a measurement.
{"formula": "NH4MnAs3S6", "space_group": "R3", "property": "piezoelectric response", "method": {"name": "r²SCAN, from the Berry phases and stresses of strained cells, the Born charges and the vibrations at Γ, at 0 K, with those charges from Berry phases, and with the electronic permittivity in PBEsol+U (U = 3.9 eV on Mn), in its magnetic order and averaged over that order's domains", "program": "dft", "known_error": "In our tests of r²SCAN on three crystals like wurtzite, d₃₃ was 2 to 20% from the measured one, and a soft crystal's coefficients, or those whose electrons' and atoms' parts largely cancel, can be much further off; none of those tests was on a magnet."}, "notes": ["The coefficients are the independent ones of one structural domain, in Voigt's notation, with x along a and y in the plane of a and b. e is for a held strain, and d for a free crystal. Both change sign in the inverted crystal.", "The remaining notes are on the crystal's structure and ground state.", "r²SCAN can choose the wrong magnetic order, or give one to a crystal that really has none."], "caution": "Some of these results are doubtful; see the notes after them.", "structure": {"cell": {"a": 9.262, "c": 11.117}, "sites": [["N", "3a", 0, 0, 0], ["H", "3a", 0, 0, 0.0922], ["H", "9b", 0.0488, 0.1214, 0.9707], ["Mn", "3a", 0, 0, 0.3807], ["As", "9b", 0.15, 0.4415, 0.3285], ["S", "9b", 0.0454, 0.8108, 0.5488], ["S", "9b", 0.1305, 0.4156, 0.9282]], "relaxed_in": "r²SCAN", "starting_structure": "a measured one from the Crystallography Open Database"}, "values": {"largest_longitudinal_e_C_per_m2": 0.38, "largest_longitudinal_d_pC_per_N": 19.3, "largest_shear_d_pC_per_N": null, "size_of_hydrostatic_d_pC_per_N": 13.1, "largest_longitudinal_g_mV_m_per_N": 194, "largest_thickness_coupling_k2_percent": 6.3, "largest_shear_thickness_coupling_k2_percent": null, "largest_clamped_film_e31f_C_per_m2": 0.25, "largest_harvesting_figure_GPa": 0.54, "e_C_per_m2": {"e11": -0.06, "e14": -0.05, "e15": -0.26, "e22": -0.01, "e31": -0.08, "e33": -0.37}, "d_pC_per_N": null, "elastic_constants_GPa": {"C11": 56.8, "C12": 18.5, "C13": 8.9, "C33": 26.4, "C44": 7.9, "C14": 1.8, "C15": -2.3}}, "ground_state": {"method": "r²SCAN", "program": "dft", "energy_above_hull_meV_per_atom": 0, "magnetic_order": "antiferromagnetic"}, "notes_on_the_results": {"notes": ["Those differ slightly, which adds to the error of any difference between the runs, and can by itself fail a check.", "Perturbation theory here doesn't take r²SCAN with spin, so the electronic permittivity, on which k² and g rest in part, is PBEsol+U's. HSE06 gave no electronic permittivity. The response to a field didn't converge with the k-points of our usual mesh, and no finer one was run. So PBEsol stood in for HSE06, with a U of 3.9 eV on Mn. In our tests PBEsol+U's value was 8 to 34% above HSE06's in seven magnets, and 81% in one with a narrow gap, so it doesn't compare well with another crystal's in HSE06. The H nuclei's zero-point motion is left out, and can change the response greatly where a hydrogen bond is short or a group of atoms turns easily.", "Strain coefficients, for a free crystal, as calculated but too unsure to count: d₁₁ = −3.5, d₁₄ = −6.7, d₁₅ = −36.4, d₂₂ = −2.5, d₃₁ = 0.6 and d₃₃ = −14.4 pC/N.", "The longitudinal e is largest in size along (x, y, z) = (0.52, 0.00, 0.85), at −0.38 C/m². Of that, +0.11 comes from the electrons with the atoms held, and −0.49 from the atoms' shifts.", "A plate's most nearly longitudinal thickness vibration has a coupling k² of up to 6.3%, with the plate's normal along (x, y, z) = (0.26, 0.00, 0.96). Along it, the static permittivity with the cell held is 9.0, and the stiffness against stretching is 26 GPa. A shear thickness vibration's k² is too unsure to count as a result, since a small error in the forces would change it by more than a quarter.", "In a film that its substrate holds in the plane, the transverse coefficient e₃₁,f, which is the charge on its faces for a stretch in the plane, is up to 0.25 C/m² in size, with the film's normal along (x, y, z) = (−0.40, 0.87, 0.28). With that normal, e₃₁,f is +0.25 C/m² for a stretch along (x, y, z) = (0.87, 0.27, 0.42), against +0.11 for one across that. Of the +0.25, +0.05 comes from the electrons with the atoms held, and +0.20 from the atoms' shifts, to which the vibration at 218 cm⁻¹ (46% H, 36% S and 11% Mn, by kinetic energy) gives +0.12. The harvesting figure e₃₁,f²/ε is up to 0.54 GPa, with the normal along (x, y, z) = (−0.42, 0.83, 0.37), where the film's relative permittivity is 12.7.", "The strain coefficients d are too unsure to count one by one, since together they would change by more than a quarter with C₁₁, C₂₂, … C₆₆ each 1 GPa stiffer and the vibrations stiffer by their likely error. Most of that change comes from the vibrations, the lowest of which is at 79 cm⁻¹. So stiffened, the largest shear coefficient would be 27.6 pC/N. The largest longitudinal d is less sensitive, and is 19.3 pC/N in size, with the field along (x, y, z) = (−0.52, −0.52, 0.68). A plate's largest voltage coefficient g is less sensitive, and is 194 mV m/N in size, with the field along (x, y, z) = (−0.42, −0.42, 0.80). The hydrostatic coefficient, which is the polarisation that an equal pressure on all sides gives, is less sensitive, and is 13.1 pC/N in size. For a field along the polar axis, in whichever sense gives the larger result, the least of the three principal strain coefficients is −0.7 pC/N. That is no further from zero than its error of 0.8 pC/N, so its sign isn't settled.", "Those oversensitive figures came out as follows: the shear k² 8.5% and the largest shear coefficient 37.4 pC/N.", "For comparison, the crystal was relaxed again and calculated wholly in PBEsol, with a U of 3.9 eV on Mn. Its volume there is 6.0% smaller. Its gap on the k-mesh is then 1.83 eV. That gives a largest longitudinal e of 0.75 C/m² and d of 36.5 pC/N. That relaxation, and any run in PBEsol with phonons or Berry phases, count in this record's times, but not in its values.", "The remaining notes are on the crystal's structure and ground state.", "Without a U, the gap in r²SCAN of a compound with moments on an open d shell can be several times too narrow."]}, "run_times": {"this_property": ["r²SCAN finite-difference Γ-point phonons with their ground state (30 atoms, 24 k-points, spin-polarised): 15 min on 16 vCPUs (AMD EPYC).", "r²SCAN single point with Berry-phase polarisation, 104 runs (30 atoms, spin-polarised): from 12 s (36 k-points) to 2.6 min (80 k-points) on 16 vCPUs, summing to 1.9 h.", "HSE06 single point (30 atoms, 8 k-points, spin-polarised): 62 s on 16 vCPUs (Intel Xeon).", "HSE06 DFPT permittivity and Born charges with their ground state (30 atoms, 8 k-points, spin-polarised): 28 min on 32 vCPUs (Intel Xeon).", "PBEsol+U single point, 2 runs (30 atoms, spin-polarised): 13 s (16 k-points) and 16 s (64 k-points) on 16 vCPUs (AMD EPYC).", "PBEsol+U single point with band energies, 7 runs (30 atoms, spin-polarised): from 37 s (72 k-points, bands at 15 k-points) to 96 s (72 k-points, bands at 85 k-points) on 16 vCPUs (AMD EPYC), summing to 6.8 min.", "PBEsol+U DFPT permittivity and Born charges with their ground state (30 atoms, 8 k-points, spin-polarised): 75 s on 16 vCPUs (AMD EPYC).", "PBEsol+U DFPT permittivity and Born charges with their ground state (30 atoms, 24 k-points, further k-points of its own for the field's response, spin-polarised): 2.8 min on 16 vCPUs (AMD EPYC).", "PBEsol+U relaxation, 2 runs (30 atoms, spin-polarised): 30 s (16 k-points, 9 steps) and 38 s (72 k-points, 2 steps) on 16 vCPUs (AMD EPYC).", "PBEsol+U DFPT Γ-point phonons, permittivity and Born charges with their ground state (30 atoms, 36 k-points, further k-points of its own for the field's response, spin-polarised): 3.0 min on 16 vCPUs (AMD EPYC).", "PBEsol+U single point with Berry-phase polarisation, 13 runs (30 atoms, 96 k-points, spin-polarised): 20 to 90 s each on 16 vCPUs, summing to 9.6 min.", "Together these used 55 vCPU-hours."]}}